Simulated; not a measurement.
{"formula": "Ag5Ni2F12", "space_group": "C2/m", "property": "infrared spectrum", "method": {"name": "r²SCAN+U (U = 2.4 eV on Ni), from the harmonic vibrations at Γ and the Born charges, with those charges from Berry phases, and with the electronic permittivity in HSE06", "program": "dft", "known_error": "In our tests of r²SCAN on 200 measured infrared and Raman lines of 41 crystals, half of the frequencies were within 1.6% and nine in ten within 7%, soft ones worst, but no intensity was compared with a measurement; none of those tests was on a magnet."}, "notes": ["In our tests HSE06's electronic permittivity was 5% below the measured one in MnO, and 7 to 25% below PBEsol+U's in four oxides.", "By symmetry, the optical modes are 15Ag + 12Bg, seen in Raman spectra alone; and 11Au + 16Bu, seen in infrared spectra alone.", "Only a few kinds of bond are examined in naming a mode's motion, so it may also stretch others.", "The lines are at their harmonic, transverse frequencies. Stability away from Γ wasn't calculated. Intensities are areas, averaged over directions and for a mole of the formula as it's written. A relative one has the largest as 100, and is null where symmetry forbids the line. Brackets give the direction of the field that is absorbed. Only the main shares of the kinetic energy are given.", "The remaining notes are on the crystal's structure and ground state.", "r²SCAN+U can choose the wrong magnetic order, or give one to a crystal that really has none."], "caution": "The crystal's structure or ground state is in some doubt; see the notes after the results.", "values": {"infrared_active_lines": 27, "strongest_line_cm-1": 373, "its_intensity_km_per_mol": 1587, "total_intensity_km_per_mol": 3920, "highest_polar_longitudinal_frequency_cm-1": 478, "lines": [{"frequency_cm-1": 34, "symmetry": "Ag", "relative_intensity": null, "raman_active": true, "kinetic_energy": "Ag 89%"}, {"frequency_cm-1": 40, "symmetry": "Bu (⊥ b)", "relative_intensity": 3, "raman_active": false, "kinetic_energy": "Ag 83%"}, {"frequency_cm-1": 44, "symmetry": "Au (∥ b)", "relative_intensity": 0, "raman_active": false, "kinetic_energy": "F 56%, Ni 24%, Ag 20%"}, {"frequency_cm-1": 54, "symmetry": "Bg", "relative_intensity": null, "raman_active": true, "kinetic_energy": "Ag 79%, F 17%"}, {"frequency_cm-1": 62, "symmetry": "Ag", "relative_intensity": null, "raman_active": true, "kinetic_energy": "Ag 81%, F 19%"}, {"frequency_cm-1": 72, "symmetry": "Bu (⊥ b)", "relative_intensity": 0, "raman_active": false, "kinetic_energy": "Ag 47%, F 34%, Ni 19%"}, {"frequency_cm-1": 75, "symmetry": "Au (∥ b)", "relative_intensity": 0, "raman_active": false, "kinetic_energy": "Ag 78%, F 18%"}, {"frequency_cm-1": 78, "symmetry": "Bg", "relative_intensity": null, "raman_active": true, "kinetic_energy": "F 74%, Ag 22%"}, {"frequency_cm-1": 86, "symmetry": "Bg", "relative_intensity": null, "raman_active": true, "kinetic_energy": "F 59%, Ag 32%"}, {"frequency_cm-1": 101, "symmetry": "Bu (⊥ b)", "relative_intensity": 4, "raman_active": false, "kinetic_energy": "Ag 54%, F 43%"}, {"frequency_cm-1": 104, "symmetry": "Ag", "relative_intensity": null, "raman_active": true, "kinetic_energy": "Ag 84%, F 15%"}, {"frequency_cm-1": 109, "symmetry": "Bu (⊥ b)", "relative_intensity": 4, "raman_active": false, "kinetic_energy": "Ag 64%, F 36%"}, {"frequency_cm-1": 114, "symmetry": "Bu (⊥ b)", "relative_intensity": 0, "raman_active": false, "kinetic_energy": "Ag 84%"}, {"frequency_cm-1": 119, "symmetry": "Ag", "relative_intensity": null, "raman_active": true, "kinetic_energy": "Ag 75%, F 24%"}, {"frequency_cm-1": 124, "symmetry": "Au (∥ b)", "relative_intensity": 0, "raman_active": false, "kinetic_energy": "F 61%, Ag 22%, Ni 17%"}, {"frequency_cm-1": 128, "symmetry": "Bg", "relative_intensity": null, "raman_active": true, "kinetic_energy": "F 81%, Ni 19%"}, {"frequency_cm-1": 137, "symmetry": "Ag", "relative_intensity": null, "raman_active": true, "kinetic_energy": "F 78%, Ag 20%"}, {"frequency_cm-1": 140, "symmetry": "Au (∥ b)", "relative_intensity": 0, "raman_active": false, "kinetic_energy": "Ag 56%, F 44%"}, {"frequency_cm-1": 149, "symmetry": "Au (∥ b)", "relative_intensity": 0, "raman_active": false, "kinetic_energy": "F 91%"}, {"frequency_cm-1": 156, "symmetry": "Bg", "relative_intensity": null, "raman_active": true, "kinetic_energy": "F 73%, Ag 16%"}, {"frequency_cm-1": 161, "symmetry": "Bu (⊥ b)", "relative_intensity": 3, "raman_active": false, "kinetic_energy": "F 48%, Ni 28%, Ag 24%"}, {"frequency_cm-1": 176, "symmetry": "Bg", "relative_intensity": null, "raman_active": true, "kinetic_energy": "Ni 54%, F 40%"}, {"frequency_cm-1": 180, "symmetry": "Bu (⊥ b)", "relative_intensity": 7, "raman_active": false, "kinetic_energy": "F 75%, Ag 24%"}, {"frequency_cm-1": 186, "symmetry": "Ag", "relative_intensity": null, "raman_active": true, "kinetic_energy": "F 87%"}, {"frequency_cm-1": 190, "symmetry": "Bg", "relative_intensity": null, "raman_active": true, "kinetic_energy": "Ni 42%, F 39%, Ag 19%"}, {"frequency_cm-1": 194, "symmetry": "Ag", "relative_intensity": null, "raman_active": true, "kinetic_energy": "F 92%"}, {"frequency_cm-1": 204, "symmetry": "Bu (⊥ b)", "relative_intensity": 3, "raman_active": false, "kinetic_energy": "F 87%"}, {"frequency_cm-1": 208, "symmetry": "Ag", "relative_intensity": null, "raman_active": true, "kinetic_energy": "F 95%"}, {"frequency_cm-1": 221, "symmetry": "Au (∥ b)", "relative_intensity": 0, "raman_active": false, "kinetic_energy": "F 76%, Ag 24%"}, {"frequency_cm-1": 235, "symmetry": "Bu (⊥ b)", "relative_intensity": 2, "raman_active": false, "kinetic_energy": "F 43%, Ni 32%, Ag 25%"}, {"frequency_cm-1": 254, "symmetry": "Bu (⊥ b)", "relative_intensity": 14, "raman_active": false, "kinetic_energy": "F 58%, Ag 41%"}, {"frequency_cm-1": 259, "symmetry": "Bg", "relative_intensity": null, "raman_active": true, "kinetic_energy": "F 89%"}, {"frequency_cm-1": 266, "symmetry": "Ag", "relative_intensity": null, "raman_active": true, "kinetic_energy": "Ni 51%, F 45%"}, {"frequency_cm-1": 284, "symmetry": "Bg", "relative_intensity": null, "raman_active": true, "kinetic_energy": "F 98%", "motion": "stretches Ni–F"}, {"frequency_cm-1": 288, "symmetry": "Bu (⊥ b)", "relative_intensity": 0, "raman_active": false, "kinetic_energy": "F 91%"}, {"frequency_cm-1": 293, "symmetry": "Au (∥ b)", "relative_intensity": 0, "raman_active": false, "kinetic_energy": "F 91%"}, {"frequency_cm-1": 300, "symmetry": "Ag", "relative_intensity": null, "raman_active": true, "kinetic_energy": "F 93%"}, {"frequency_cm-1": 311, "symmetry": "Au (∥ b)", "relative_intensity": 0, "raman_active": false, "kinetic_energy": "F 90%"}, {"frequency_cm-1": 324, "symmetry": "Ag", "relative_intensity": null, "raman_active": true, "kinetic_energy": "F 92%"}, {"frequency_cm-1": 338, "symmetry": "Bu (⊥ b)", "relative_intensity": 2, "raman_active": false, "kinetic_energy": "F 90%"}, {"frequency_cm-1": 342, "symmetry": "Ag", "relative_intensity": null, "raman_active": true, "kinetic_energy": "F 94%"}, {"frequency_cm-1": 350, "symmetry": "Bg", "relative_intensity": null, "raman_active": true, "kinetic_energy": "F 78%, Ag 17%"}, {"frequency_cm-1": 358, "symmetry": "Bu (⊥ b)", "relative_intensity": 18, "raman_active": false, "kinetic_energy": "F 92%"}, {"frequency_cm-1": 370, "symmetry": "Bg", "relative_intensity": null, "raman_active": true, "kinetic_energy": "F 72%, Ni 28%", "motion": "stretches Ni–F"}, {"frequency_cm-1": 373, "symmetry": "Au (∥ b)", "relative_intensity": 100, "raman_active": false, "kinetic_energy": "F 76%"}, {"frequency_cm-1": 380, "symmetry": "Bu (⊥ b)", "relative_intensity": 27, "raman_active": false, "kinetic_energy": "F 82%, Ni 15%", "motion": "stretches Ni–F"}, {"frequency_cm-1": 380, "symmetry": "Au (∥ b)", "relative_intensity": 1, "raman_active": false, "kinetic_energy": "F 76%, Ni 21%", "motion": "stretches Ni–F"}, {"frequency_cm-1": 385, "symmetry": "Bg", "relative_intensity": null, "raman_active": true, "kinetic_energy": "F 81%, Ni 17%", "motion": "stretches Ni–F"}, {"frequency_cm-1": 389, "symmetry": "Ag", "relative_intensity": null, "raman_active": true, "kinetic_energy": "F 86%"}, {"frequency_cm-1": 392, "symmetry": "Bu (⊥ b)", "relative_intensity": 34, "raman_active": false, "kinetic_energy": "F 81%"}, {"frequency_cm-1": 417, "symmetry": "Ag", "relative_intensity": null, "raman_active": true, "kinetic_energy": "F 83%, Ni 16%", "motion": "stretches Ni–F"}, {"frequency_cm-1": 418, "symmetry": "Bu (⊥ b)", "relative_intensity": 23, "raman_active": false, "kinetic_energy": "F 65%, Ni 34%", "motion": "stretches Ni–F"}, {"frequency_cm-1": 422, "symmetry": "Au (∥ b)", "relative_intensity": 0, "raman_active": false, "kinetic_energy": "F 95%", "motion": "stretches Ni–F"}, {"frequency_cm-1": 443, "symmetry": "Ag", "relative_intensity": null, "raman_active": true, "kinetic_energy": "F 85%", "motion": "stretches Ni–F"}]}, "structure": {"cell": {"a": 12.434, "b": 5.984, "c": 7.321, "beta": 105.37}, "sites": [["Ag", "2a", 0, 0, 0], ["Ag", "4i", 0.2917, 0, 0.6486], ["Ag", "4i", 0.3294, 0, 0.1265], ["Ni", "4h", 0, 0.2452, 0.5], ["F", "4i", 0.0354, 0, 0.3445], ["F", "4i", 0.4742, 0, 0.6637], ["F", "8j", 0.1341, 0.2407, 0.0471], ["F", "8j", 0.1606, 0.2651, 0.6477]], "relaxed_in": "r²SCAN+U (U = 2.4 eV on Ni)", "starting_structure": "a calculated one from the Alexandria database"}, "ground_state": {"method": "r²SCAN+U", "program": "dft", "energy_above_hull_meV_per_atom": 31, "magnetic_order": "ferrimagnetic", "kind_of_order_is_decided_in_this_method": false}, "notes_on_the_results": {"notes": ["The Born charges, as means over directions and each element's atoms, are 1.72 for Ag, 2.11 for Ni and −1.07 for F. A line's dipole needn't follow from the mean Born charges, since their principal values run from 0.55 to 3.41 for Ag and from −2.34 to −0.29 for F.", "The remaining notes are on the crystal's structure and ground state.", "The magnetic order is undecided, since the lowest states are too close to rank with confidence.", "The gap depends on the order: in r²SCAN+U and on the same k-points, another state, with opposed spins and no net moment, has a gap that is 0.08 eV narrower.", "The crystal has moments on Ag, which has no U, and in our tests on such compounds the gap in r²SCAN+U was typically a third of HSE06's."]}, "run_times": {"this_property": ["r²SCAN+U finite-difference Γ-point phonons with their ground state (19 atoms, 162 k-points, spin-polarised): 12 min on 16 vCPUs (AMD EPYC).", "r²SCAN+U finite-difference Γ-point phonons with their ground state (19 atoms, 560 k-points, spin-polarised): 29 min on 32 vCPUs (AMD EPYC).", "r²SCAN+U single point with Berry-phase polarisation, 34 runs (19 atoms, 245 k-points, spin-polarised): 29 s to 2.4 min each on 16 vCPUs, summing to 41 min.", "HSE06 single point (19 atoms, 36 k-points, spin-polarised): 4.8 min on 16 vCPUs (AMD EPYC).", "HSE06 DFPT permittivity and Born charges with their ground state (19 atoms, 36 k-points, further k-points of its own for the field's response, spin-polarised): 14 min on 32 vCPUs (Intel Xeon).", "Together these used 38 vCPU-hours."]}}